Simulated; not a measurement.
{"formula": "BaSrCu2Se2F2", "space_group": "P4mm", "property": "point defect", "of": {"defect": "O on F's site"}, "method": {"name": "HSE06 supercell at one k-point, with the atoms held where r²SCAN left them after a search in PBEsol, and corrected for its size", "program": "VASP 6.6.1, with our DFT code for the band gap and the permittivities, and pydefect 0.10.1 for the correction"}, "notes": ["Charges from +1 to −1 were calculated, in a supercell of 64 atoms whose images lie 11.7 Å apart. There, at one mean-value k-point, away from Γ, VASP relaxed eight defect structures with PBEsol, and then, with r²SCAN, the best at each charge that the defect held. A relaxation stops, often at its first step in the second functional, once it is predicted to gain under 4 meV more in the first or 8 meV in the second, and that gain is counted. One that runs out of steps may have up to 50 meV left. The size correction (after Kumagai and Oba) uses a static permittivity of 11.9 to 13.1 by axis.", "Only the nearest neighbours are listed, so longer bonds may be left out.", "The remaining notes are on the crystal's structure and ground state.", "r²SCAN puts Cu's and Ag's filled d levels too high, so such a compound's gap is typically 0.6 to 1.1 eV too narrow, and can close."], "caution": "Some of these results are doubtful; see the notes after them.", "structure": {"cell": {"a": 4.134, "c": 9.022}, "sites": [["Ba", "1a", 0, 0, 0], ["Sr", "1b", 0.5, 0.5, 0.3323], ["Cu", "2c", 0.5, 0, 0.659], ["Se", "1a", 0, 0, 0.501], ["Se", "1b", 0.5, 0.5, 0.8199], ["F", "2c", 0.5, 0, 0.1803]], "relaxed_in": "r²SCAN", "starting_structure": "a calculated one from the Open Quantum Materials Database"}, "values": {"host_band_gap_eV": 2.53, "stable_charges": [0, -1], "transition_levels": [{"charges": "0/-1", "above_valence_band_eV": 0.1, "below_conduction_band_eV": 2.43, "kind": "shallow acceptor"}]}, "ground_state": {"method": "r²SCAN", "program": "our DFT code", "energy_above_hull_meV_per_atom": 6, "magnetic_order": "none"}, "notes_on_the_results": {"notes": ["VASP then ran HSE06 on two of the defect's structures and on the perfect cell, with the atoms held. Those are the states that were stable in r²SCAN or might become so, and the hybrid hasn't tested any other charge. The valence-band top is the perfect cell's highest level, moved by r²SCAN's step from its k-point to the true top, and the gap of 2.5 eV is HSE06's by our DFT code.", "As the Fermi level rises through the gap, the defect's charge goes from 0 to −1. (0/−1) is shallow: no deeper state of its hole was found, and a hydrogen-like model with a calculated band mass of 1.2 free-electron masses binds it by roughly 0.1 eV. No positive state was found to be stable in the gap.", "Counting from the valence-band top, the study from r²SCAN's energies, in the same gap, has (0/−1) shallow, about 0.1 eV from the valence-band top by a hydrogen-like model.", "At a charge of −1, it has 2 Sr at 2.35 Å, 2 Ba at 2.48 Å and 4 F at 3.02 Å, where F had 2 Sr at 2.48 Å, 2 Ba at 2.63 Å and 4 F at 2.92 Å.", "In HSE06 some of the charge is in a band at a charge of 0, so that state is left out.", "These further numbers aren't settled. A state at a charge of 0 isn't counted, since some of the charge is in a band. If it is counted, then by HSE06's own states, at 0 and −1, (0/−1) lies 0.20 eV above the valence-band top. The energy of so spread a hole depends on the cell. At its one k-point, the perfect crystal's highest filled level lies 0.06 eV below the valence-band top, and the hole gains up to 0.11 eV by exchange with itself.", "A shallow level's depth isn't the hybrid's own, since the model takes its mass and permittivity from the study in r²SCAN. HSE06 often makes so wide a gap too narrow, by a few tenths of an eV or, in the widest, by over 2 eV, so levels may lie further from one edge or both than is given, and one just inside the true gap may be missed."], "on_the_method": {"known_error": "Only two deep acceptors' levels were checked, which were 0.06 and 0.13 eV deeper than measured."}}, "run_times": {"this_property": ["Our DFT code, r²SCAN single point (8 atoms, 64 k-points): 7 s on 4 vCPUs (Intel Xeon).", "Our DFT code, HSE06 single point (8 atoms, 64 k-points): 15 s on 16 vCPUs (AMD EPYC).", "Our DFT code, r²SCAN single point with band energies (8 atoms, 128 k-points, bands at 4 k-points): 12 s on 4 vCPUs (Intel Xeon).", "Our DFT code, r²SCAN DFPT Γ-point phonons, permittivity and Born charges with their ground state (8 atoms, 100 k-points, further k-points of its own for the field's response): 36 s on 16 vCPUs (AMD EPYC).", "pydefect, finite-size charge corrections, 9 runs: 2 to 3 s each on 4 vCPUs, summing to 21 s.", "Its runs, timed or not, include those on the perfect crystal, and the semilocal search for the defect's structures."]}}